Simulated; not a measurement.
{"formula": "ZnInAl", "space_group": "P2_1/m", "property": "optical response and colour of a metal", "method": {"name": "r²SCAN", "program": "dft", "known_error": "In our tests on 21 metals, its reflectance near 633 nm missed the measured one by 4 percentage points in the median, but by 19 to 28 in copper, TiN and AuAl₂, and in an earlier test by 38 in VN."}, "notes": ["The spectrum is that of independent particles, without local fields or spin–orbit coupling. The free electrons' damping isn't calculated, but taken as 0.1 eV. The transitions between bands are smeared by 0.1 eV, and their lifetimes, which would smooth peaks and dips, are left out.", "A reflectance is a flat surface's at normal incidence, and the colour is that of its mirror reflection in daylight. They and ε are means over polarisations. The film is free-standing and has that mean ε, and the sunlight is AM1.5G. The sphere is far smaller than the wavelength, and a value for a range is a mean over photon energy.", "The lowest plasmon is taken as the first energy at which ε₁ rises through zero with an ε₂ under 2, or under 5 if that zero is sharp. The strongest peak of energy loss can lie far higher. Over 8 eV ε₁ often grazes zero, so the plasmon can be many eV wide, and another zero could have counted. Its energy hasn't been tested against measurement."], "values": {"unscreened_plasma_energy_of_free_electrons_eV": 7.41, "least_unscreened_plasma_energy_over_polarisations_eV": 6.24, "polarisation_of_plasmon_and_onset": "in the direction in which the crystal conducts best", "lowest_plasmon_eV": 12.38, "interband_onset_eV": null, "reflectance_percent": {"450 nm": 82, "550 nm": 81, "633 nm": 80, "650 nm": 79}, "permittivity_at_633_nm": {"ε1": -33, "ε2": 36}, "interband_ε2": {"0.5 eV": 72, "0.75 eV": 64, "1 eV": 71, "1.25 eV": 60, "1.5 eV": 59, "2 eV": 34, "3 eV": 11, "5 eV": 1.9}, "plasmonic_quality_−ε1/ε2_at_633_nm": 0.9, "colour_CIELAB": {"L*": 92, "a*": -1, "b*": -1, "C*": 1}, "sunlight_absorbed_by_an_opaque_piece_percent": 20, "daylight_through_a_10_nm_film_percent": 10, "width_of_hyperbolic_range_eV": 0.0, "absorption_of_a_small_sphere_in_water_um2_per_um3": {"400 to 700 nm": 5.6, "700 to 1350 nm": 2.0}, "mean_interband_ε2_from_800_to_2500_nm": 65}, "structure": {"cell": {"a": 5.059, "b": 3.99, "c": 6.091, "beta": 102.71}, "sites": [["Zn", "2e", 0.0968, 0.25, 0.3882], ["In", "2e", 0.7389, 0.25, 0.9425], ["Al", "2e", 0.5985, 0.25, 0.3871]], "relaxed_in": "r²SCAN", "starting_structure": "a calculated one from the Alexandria database"}, "ground_state": {"method": "r²SCAN", "program": "dft", "energy_above_hull_meV_per_atom": 73, "magnetic_order": "none"}, "notes_on_the_results": {"notes": ["The free electrons' plasma energy is 7.41 eV (8.1 along b, 7.7 at 5° from c and 6.2 nearly perpendicular to the bc plane). The plasmon is given for light polarised in the direction in which the crystal conducts best. With the transitions between bands, the lowest plasmon lies at 12.38 eV, where that polarisation's ε₁ rises through zero and ε₂, with the free electrons' part, is 0.30.", "For light polarised in the direction in which the crystal conducts best, the ε₂ of the transitions between bands is already over 1 at 0.3 eV, the lowest energy that is looked at, so no onset is given. A clear window, in which it stays under 1 just above the plasmon, is looked for only where the plasmon lies under 5 eV.", "At 633 nm, by axis, ε is −46 + 30i perpendicular to the ab plane, −30 + 34i along b and −22 + 44i along a. Depending on the polarisation, the reflectance runs from 74 to 86%, a contrast of 11 points by the unrounded values.", "The absorption of a small sphere of it in water has no strong, clear peak between 0.5 and 5 eV, but rises to 66 μm² per μm³ by 5 eV. The sphere's plasmon needs ε₁ near −3.5 and a small ε₂."]}, "run_times": {"this_property": ["r²SCAN single point with independent-particle optics (6 atoms, 480 k-points, 240-point k-mesh for the optics, 65 bands, k·p interpolation between the k-points): 45 s on 4 vCPUs (AMD EPYC)."]}}